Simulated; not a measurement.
{"formula": "CuFeS2", "space_group": "I-42d", "property": "sound speeds, the Debye temperature, and rough estimates of the thermal conductivity", "method": {"name": "Christoffel's equation for sound, starting from the crystal as relaxed in PBE", "program": "dft", "run_in": "PBE", "by_quantity": ["Debye temperature, longitudinal speed of sound, transverse speed of sound: PBE, from the elastic constants"], "in_general": "The elastic constants, from strained cells in the ground state's own method, give the speeds and the Debye temperature. Cahill's model gives the conductivity of a glass, and Slack's formula a rough one for the crystal, with no scattering calculated and the anharmonicity guessed from Poisson's ratio. In our test on 51 measured crystals, with r²SCAN's elastic constants, Slack's was typically off by a factor of 2.6, either way. The ground state's own program gives the stresses. Our own scripts fit the elastic constants to them, and apply the published formulas.", "caveats": ["The ground state's runs didn't search the filling of the open d or f shell, so a state of lower energy, perhaps with a gap, may have been missed."]}, "structure": {"cell": {"a": 5.261, "c": 10.378}, "sites": [["Cu", "4a", 0, 0, 0], ["Fe", "4b", 0, 0, 0.5], ["S", "8d", 0.2599, 0.25, 0.125]], "relaxed_in": "PBE", "starting_structure": "a measured one from the Crystallography Open Database"}, "values": {"longitudinal_sound_speed_of_a_polycrystal_in_km/s": 5.0, "shear_sound_speed_of_a_polycrystal_in_km/s": 2.34, "Debye_mean_of_the_sound_speeds_in_km/s": 2.62, "highest_sound_speed_in_any_direction_in_km/s": 5.19, "lowest_sound_speed_in_any_direction_in_km/s": 1.96, "acoustic_impedance_of_a_polycrystal_in_MRayl": 21.2, "Debye_temperature_from_the_elastic_constants_in_K": 298, "least_lattice_thermal_conductivity_at_300_K_by_Cahill's_model_in_W/(m_K)": 0.72, "lattice_thermal_conductivity_at_300_K_by_Slack's_formula_in_W/(m_K)": null}, "notes_on_the_results": {"notes": ["Sound, from the elastic constants by the DFT code's PBE: in a polycrystal 5.00 km/s lengthwise and 2.34 in shear, from a bulk modulus of 74.9 GPa, a shear modulus of 23.2 GPa and a density of 4.24 g/cm³. Its acoustic impedance is 21.2 MRayl.", "The three waves' speeds in km/s are 4.80, 2.64 and 2.63 along a; 4.73, 2.63 and 2.63 along c. Over all directions they range from 1.96 to 5.19.", "Debye temperature: 298 K, from a mean speed of 2.62 km/s, which is over the single crystal's directions and weights the slowest waves most.", "Cahill's model gives 0.72 W/(m K) at 300 K for the conductivity that its lattice would have as a glass, which is roughly the least that it could have.", "In PBE it is a metal, whose electrons carry and scatter heat, so Slack's estimate is left out."]}, "run_times": {"this_calculation": ["PBE relaxation in a fixed cell for the elastic constants, 5 runs (8 atoms, 13×13×13 k-mesh, spin-polarised): from 47 s (1 step) to 9.2 min (5 steps) on 16 vCPUs (AMD EPYC), summing to 26 min."]}}